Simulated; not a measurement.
{"formula": "YScPt2Ga4", "space_group": "Amm2", "property": "optical response and colour of a metal", "method": {"name": "r²SCAN", "program": "dft", "known_error": "In our tests on 21 metals, its reflectance near 633 nm missed the measured one by 4 percentage points in the median, but by 19 to 28 in copper, TiN and AuAl₂, and in an earlier test by 38 in VN."}, "notes": ["The spectrum is that of independent particles, without local fields or spin–orbit coupling. The free electrons' damping isn't calculated, but taken as 0.1 eV. The transitions between bands are smeared by 0.1 eV, and their lifetimes, which would smooth peaks and dips, are left out.", "A reflectance is a flat surface's at normal incidence, and the colour is that of its mirror reflection in daylight. They and ε are means over polarisations. The film is free-standing and has that mean ε, and the sunlight is AM1.5G. The sphere is far smaller than the wavelength, and a value for a range is a mean over photon energy.", "The lowest plasmon is taken as the first energy at which ε₁ rises through zero with an ε₂ under 2, or under 5 if that zero is sharp. The strongest peak of energy loss can lie far higher. Over 8 eV ε₁ often grazes zero, so the plasmon can be many eV wide, and another zero could have counted. Its energy hasn't been tested against measurement."], "structure": {"cell": {"a": 6.584, "b": 4.303, "c": 9.94}, "sites": [["Y", "2a", 0, 0, 0], ["Sc", "2b", 0.5, 0, 0.1705], ["Pt", "2a", 0, 0, 0.2878], ["Pt", "2b", 0.5, 0, 0.8823], ["Ga", "4c", 0.2037, 0, 0.7122], ["Ga", "4c", 0.3052, 0, 0.4529]], "relaxed_in": "r²SCAN", "starting_structure": "a calculated one from the Open Quantum Materials Database"}, "values": {"unscreened_plasma_energy_of_free_electrons_eV": 4.26, "least_unscreened_plasma_energy_over_polarisations_eV": 3.65, "polarisation_of_plasmon_and_onset": "along b", "lowest_plasmon_eV": 14.47, "interband_onset_eV": null, "reflectance_percent": {"450 nm": 51, "550 nm": 53, "633 nm": 55, "650 nm": 54}, "permittivity_at_633_nm": {"ε1": 1.4, "ε2": 23}, "interband_ε2": {"0.5 eV": 37, "0.75 eV": 26, "1 eV": 23, "1.25 eV": 19, "1.5 eV": 27, "2 eV": 22, "3 eV": 12, "5 eV": 9.7}, "colour_CIELAB": {"L*": 78, "a*": 2, "b*": 2, "C*": 2}, "sunlight_absorbed_by_an_opaque_piece_percent": 44, "daylight_through_a_10_nm_film_percent": 23, "width_of_hyperbolic_range_eV": 0.0, "absorption_of_a_small_sphere_in_water_um2_per_um3": {"400 to 700 nm": 15, "700 to 1350 nm": 5.5}, "mean_interband_ε2_from_800_to_2500_nm": 25}, "ground_state": {"method": "r²SCAN", "program": "dft", "energy_above_hull_meV_per_atom": 7, "magnetic_order": "none"}, "notes_on_the_results": {"notes": ["The free electrons' plasma energy is 4.26 eV (3.6 along a, 5.0 along b and 4.0 along c). The plasmon is given for light polarised along b, where the crystal conducts best. That polarisation's ε₁ first rises through zero at 1.62 eV, but with an ε₂ of 13 that is too damped to count as a plasmon. The lowest zero that is sharp, or has little loss, is the plasmon at 14.47 eV.", "Up to 8 eV, the mean ε₂ of the transitions between bands has a local peak of 27 at 1.6 eV. For light polarised along b, the ε₂ of the transitions between bands is already over 1 at 0.3 eV, the lowest energy that is looked at, so no onset is given. A clear window, in which it stays under 1 just above the plasmon, is looked for only where the plasmon lies under 5 eV.", "At 633 nm, by axis, ε is −2.2 + 25i along a, 3.5 + 18i along b and 2.8 + 26i along c. Depending on the polarisation, it reflects 59% along a, 49% along b and 56% along c, a contrast of 10 points.", "The absorption of a small sphere of it in water has no strong, clear peak between 0.5 and 5 eV, but rises to 52 μm² per μm³ by 5 eV. The sphere's plasmon needs ε₁ near −3.5 and a small ε₂.", "From 2.27 eV to 4.81 eV, ε₁ is negative for one polarisation and positive for another, and that is the widest of several such stretches. But to count as hyperbolic it has to be larger in size than ε₂ in both, and no such range is 0.05 eV wide. Within that stretch it comes nearest at 3.22 eV, where ε is −0.75 + 12i along a, 2.8 + 9.4i along b and −3.2 + 11i along c."]}, "run_times": {"this_property": ["r²SCAN single point with independent-particle optics (8 atoms, 480 k-points, 62 empty bands, k·p interpolation between the k-points): 43 min on 4 vCPUs (AMD EPYC)."]}}